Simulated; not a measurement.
{"formula": "NaFe2Mo3O12", "space_group": "P-1", "property": "altermagnetism and spin splitting", "method": {"name": "r²SCAN+U (U = 2.5 eV on Fe and 2.7 eV on Mo)", "program": "dft", "known_error": "Its classing of a given order agreed with a second analysis for all 137 antiferromagnets in our tests, so it is as sure as the calculated order and structure."}, "notes": ["These values belong to the calculated collinear order, which may well not be the real one, and another order would have others.", "The remaining notes are on the crystal's structure and ground state.", "In our tests on oxides, the gap in r²SCAN with a U missed measured ones by 0.5 eV on average, and was about as often too wide as too narrow.", "r²SCAN+U can choose the wrong magnetic order, or give one to a crystal that really has none."], "caution": "The crystal's structure or ground state is in some doubt; see the notes after the results.", "values": {"is_altermagnet": false, "largest_spin_moment_within_a_sphere_μB": 4.0}, "structure": {"cell": {"a": 6.914, "b": 7.022, "c": 11.153, "alpha": 79.75, "beta": 84.14, "gamma": 80.85}, "sites": [["Na", "2i", 0.1566, 0.4241, 0.145], ["Fe", "2i", 0.1877, 0.8291, 0.4918], ["Fe", "2i", 0.2288, 0.22, 0.8845], ["Mo", "2i", 0.2427, 0.901, 0.1474], ["Mo", "2i", 0.275, 0.2949, 0.5454], ["Mo", "2i", 0.2939, 0.7123, 0.8161], ["O", "2i", 0.0654, 0.7509, 0.1283], ["O", "2i", 0.1172, 0.1357, 0.5095], ["O", "2i", 0.1659, 0.7622, 0.6844], ["O", "2i", 0.1855, 0.1462, 0.0681], ["O", "2i", 0.1972, 0.5046, 0.9113], ["O", "2i", 0.2097, 0.5336, 0.4709], ["O", "2i", 0.2301, 0.9151, 0.3009], ["O", "2i", 0.2572, 0.2924, 0.7063], ["O", "2i", 0.255, 0.9293, 0.8863], ["O", "2i", 0.4583, 0.3485, 0.2205], ["O", "2i", 0.4826, 0.7918, 0.5], ["O", "2i", 0.4833, 0.7947, 0.1043]], "relaxed_in": "r²SCAN+U (U = 2.5 eV on Fe and 2.7 eV on Mo)", "starting_structure": "a measured one from the Crystallography Open Database"}, "ground_state": {"method": "r²SCAN+U", "program": "dft", "energy_above_hull_meV_per_atom": 5, "magnetic_order": "antiferromagnetic"}, "notes_on_the_results": {"notes": ["In the calculated order, spins are opposed in all of the Fe1–Fe1 pairs at 3.26 Å. An element's sites are numbered as they come in the structure. The real crystal's pattern can be another.", "It isn't an altermagnet, since an inversion takes one spin's atoms to the other's, which makes the two spins' bands the same at every k-point. None of the orders that were searched is one.", "The remaining notes are on the crystal's structure and ground state.", "The crystal's relaxation moved far from the starting structure."]}}